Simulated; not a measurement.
{"material": "amorphous C₇₃H₁₄Si₁₃ at 2.051 g/cm³", "family": "covalent amorphous films", "design": {"base": "C", "second": "Si", "second_percent": 13, "third": "H", "third_percent": 14, "fourth": null, "fourth_percent": 0, "packing": 72}, "nominal_atomic_percent": {"C": 73.0, "H": 14.0, "Si": 13.0}, "method": "One cell of this glass, which learned potentials quenched from the melt and DFT then relaxed. One cell's values scatter about the glass's. Springs hindered gas molecules from forming while it was hot, and where there is Si they also hinder any O from bonding to C or H. The density is an input. So fast a quench leaves far more dangling bonds than a real film has, and the composition may really crystallise or unmix. VASP then calculated the cells in r²SCAN+rVV10 at one k-point, without spin. A cell counts as relaxed if no force is over 0.15 eV/Å. A learned potential proposes how the ions follow a strain or a field, and directions in which it slides are pinned. That can leave one cell's modulus a fifth too high. The moduli are Voigt's averages, an upper bound. Neighbours are counted within 0.4 Å of the sum of their covalent radii but not across four-membered rings, and their means are over the atoms other than hydrogen. The mean bond length averages each kind of bond's median, and leaves out bonds to hydrogen. The formation energy is from the elements' crystals and molecules, whose runs had their own cutoff and k-meshes, with no correction. The electrons' responses are plain r²SCAN's. The spectrum is of independent electrons on a finer mesh, with the empty bands raised by HSE06's shift. The index is at 633 nm, from ε∞ in a finite field, with that spectrum's dispersion. A defect's absorption can pull a cell's index below √ε∞.", "check_against_measurements": {"summary": "Against measurements on deposited films, at their measured densities, this method's mean error, and its root-mean-square error in a change, were: Young's modulus 15% high and 31% (9 cases, and 4 with no value); index 31% high and 76% (10 cases, and 7 with no value); dielectric constant κ 4% low and 23% (13 cases, and 1 with no value). Over amorphous materials of all sorts, they were 1% high and 2% for 50 bond lengths, and 1% high and 13% for 53 coordination numbers. The index did no better than predicting no change. No formation energy or thermal conductivity was compared.", "properties": {"Young's modulus": {"bar": "missed, with an error in a change of 31%, against a bar of 22% and 143% for predicting no change", "least_change_taken_as_resolved": "37%"}, "dielectric constant κ": {"bar": "missed, with an error in a change of 23%, against a bar of 15% and 40% for predicting no change", "least_change_taken_as_resolved": "27%"}, "mean bond length": {"bar": "missed, with an error in a change of 2.7% among films, against a bar of 2% and 22% for predicting no change", "least_change_taken_as_resolved": "4%"}, "mean coordination number": {"bar": "missed, with an error in a change of 13% (15% among films), against a bar of 10% and 69% for predicting no change", "least_change_taken_as_resolved": "17%"}}, "failed": {"refractive index": "an error in a change of 76%, against a bar of 3.5% and 18% for predicting no change"}}, "atoms_in_the_cell": {"C": 83, "H": 16, "Si": 15}, "density_g_per_cm3": 2.051, "youngs_modulus_gpa": 167.799, "mean_coordination": 3.286, "mean_bond_length_angstrom": 1.606, "formation_energy_ev_per_atom": 0.369, "pressure_gpa": -0.175, "bulk_modulus_gpa": 111.435, "shear_modulus_gpa": 67.172, "hse06_gap_between_levels_at_gamma_ev": 0.379, "failures": ["It gave no response to a field. The electrons didn't reach self-consistency."], "structure_from_the_learned_potential": {"cubic_cell_side_angstrom": 10.511, "positions_angstrom": {"C": [[9.427, 0.047, 4.95], [8.573, 4.844, 8.14], [7.24, 0.733, 8.923], [8.716, 7.182, 1.891], [0.419, 2.636, 9.894], [5.209, 4.285, 9.101], [2.327, 9.166, 6.925], [5.573, 4.256, 10.464], [7.555, 8.474, 8.043], [3.71, 8.054, 3.769], [1.12, 7.134, 0.217], [1.87, 2.634, 5.705], [9.336, 2.054, 6.527], [6.372, 9.216, 7.734], [9.614, 3.931, 8.423], [9.84, 0.771, 6.125], [0.905, 2.719, 1.886], [3.113, 0.064, 3.918], [0.067, 6.381, 10.026], [4.061, 7.011, 2.809], [0.407, 0.183, 6.877], [7.174, 1.29, 3.359], [5.147, 4.854, 2.274], [1.003, 5.792, 4.162], [1.982, 1.037, 0.561], [10.317, 3.915, 9.713], [2.624, 0.649, 9.87], [5.033, 5.163, 0.9], [2.952, 9.489, 1.857], [2.31, 4.743, 8.068], [7.111, 1.609, 2.029], [3.545, 8.787, 6.187], [6.379, 3.234, 0.392], [0.806, 0.739, 8.136], [0.228, 1.92, 8.624], [5.814, 3.276, 4.064], [6.432, 0.183, 7.815], [3.007, 8.354, 1.058], [1.498, 5.682, 5.62], [3.937, 7.652, 8.835], [6.468, 2.867, 1.709], [0.071, 3.803, 2.175], [8.802, 9.069, 8.379], [1.445, 2.881, 4.286], [5.532, 3.217, 8.094], [3.662, 5.234, 7.428], [4.394, 5.223, 4.535], [9.988, 4.867, 1.469], [5.041, 4.048, 4.949], [10.048, 9.371, 4.522], [8.936, 4.372, 4.498], [9.758, 6.929, 9.046], [10.28, 5.054, 0.078], [6.677, 2.139, 4.466], [4.284, 6.475, 9.56], [3.378, 9.363, 3.223], [9.852, 2.644, 7.748], [8.619, 6.244, 8.433], [1.67, 2.174, 3.122], [2.408, 9.435, 8.286], [7.735, 1.007, 0.812], [2.848, 8.383, 9.157], [2.383, 0.325, 1.728], [2.405, 0.935, 2.994], [7.098, 0.354, 10.283], [3.528, 7.778, 5.114], [3.867, 7.26, 1.442], [3.196, 2.441, 6.348], [9.846, 8.333, 8.827], [1.112, 9.573, 6.323], [1.883, 0.114, 8.8], [0.58, 8.815, 5.252], [8.572, 5.37, 3.499], [7.58, 7.055, 7.939], [4.361, 6.323, 0.458], [2.124, 8.012, 10.415], [4.551, 5.723, 3.224], [4.109, 0.626, 9.816], [9.105, 5.77, 2.288], [3.723, 1.276, 6.822], [4.504, 5.398, 8.679], [5.803, 3.658, 2.698], [1.079, 2.139, 0.595]], "H": [[7.849, 1.606, 8.724], [4.514, 1.038, 0.228], [1.82, 5.574, 8.577], [1.276, 1.777, 6.023], [9.054, 7.455, 0.894], [6.857, 2.65, 10.145], [7.623, 7.243, 1.886], [2.499, 3.973, 8.816], [1.762, 6.077, 3.438], [6.297, 10.172, 10.508], [8.93, 10.133, 8.304], [9.761, 9.701, 1.898], [8.646, 1.542, 0.542], [1.145, 6.861, 1.272], [4.475, 10.104, 9.747], [0.22, 8.844, 9.163]], "Si": [[3.949, 10.508, 5.545], [6.474, 6.35, 6.641], [8.455, 6.216, 5.142], [9.144, 8.799, 2.905], [0.217, 7.018, 5.286], [7.791, 10.263, 4.112], [6.299, 0.441, 5.769], [0.198, 4.177, 3.924], [3.311, 6.081, 5.758], [1.236, 4.191, 6.674], [4.974, 1.367, 8.232], [8.066, 3.037, 5.509], [7.052, 4.152, 7.247], [4.942, 8.101, 7.3], [4.44, 3.72, 6.667]]}}, "structure_relaxed_by_dft": {"cubic_cell_side_angstrom": 10.511, "positions_angstrom": {"C": [[9.403, 10.511, 4.928], [8.67, 4.878, 8.021], [7.209, 0.744, 8.917], [8.745, 7.183, 1.835], [0.343, 2.57, 9.874], [5.246, 4.32, 9.122], [2.263, 9.1, 6.951], [5.608, 4.283, 10.48], [7.557, 8.475, 8.084], [3.706, 8.061, 3.781], [1.147, 7.157, 0.205], [1.765, 2.673, 5.776], [9.313, 2.004, 6.503], [6.384, 9.243, 7.726], [9.866, 4.008, 8.185], [9.806, 0.703, 6.112], [0.878, 2.662, 1.872], [3.108, 0.077, 3.934], [0.115, 6.389, 9.971], [4.06, 7.02, 2.836], [0.351, 0.107, 6.876], [7.147, 1.271, 3.356], [5.132, 4.848, 2.301], [1.015, 5.756, 4.202], [1.94, 0.958, 0.556], [10.365, 3.912, 9.631], [2.613, 0.636, 9.867], [5.051, 5.171, 0.919], [2.996, 9.506, 1.868], [2.361, 4.769, 8.149], [7.116, 1.617, 2.044], [3.503, 8.781, 6.198], [6.412, 3.25, 0.411], [0.763, 0.683, 8.121], [0.172, 1.87, 8.607], [5.762, 3.247, 4.083], [6.452, 0.185, 7.782], [3.052, 8.364, 1.072], [1.404, 5.67, 5.731], [3.99, 7.695, 8.864], [6.481, 2.88, 1.724], [0.08, 3.792, 2.123], [8.798, 9.086, 8.452], [1.384, 2.856, 4.315], [5.57, 3.256, 8.1], [3.676, 5.279, 7.466], [4.33, 5.203, 4.553], [10.006, 4.847, 1.403], [4.973, 4.018, 4.959], [10.055, 9.339, 4.486], [8.95, 4.335, 4.455], [9.821, 6.938, 8.985], [10.333, 5.034, 10.503], [6.654, 2.115, 4.492], [4.338, 6.513, 9.58], [3.42, 9.379, 3.238], [9.85, 2.589, 7.697], [8.695, 6.255, 8.342], [1.633, 2.15, 3.142], [2.377, 9.423, 8.304], [7.726, 1.036, 0.797], [2.896, 8.424, 9.181], [2.392, 0.31, 1.738], [2.404, 0.933, 3.011], [7.113, 0.332, 10.289], [3.451, 7.777, 5.131], [3.901, 7.272, 1.456], [3.12, 2.488, 6.426], [9.872, 8.359, 8.827], [1.06, 9.49, 6.337], [1.842, 0.101, 8.785], [0.573, 8.759, 5.219], [8.594, 5.361, 3.434], [7.603, 7.079, 7.927], [4.395, 6.338, 0.472], [2.172, 8.026, 10.431], [4.514, 5.711, 3.249], [4.112, 0.652, 9.813], [9.134, 5.764, 2.227], [3.712, 1.321, 6.826], [4.556, 5.439, 8.697], [5.786, 3.647, 2.72], [0.993, 2.049, 0.587]], "H": [[7.81, 1.634, 8.737], [4.5, 1.141, 0.203], [1.911, 5.6, 8.702], [1.223, 1.772, 6.062], [9.115, 7.463, 0.848], [6.894, 2.678, 10.157], [7.648, 7.221, 1.759], [2.591, 3.992, 8.89], [1.818, 6.073, 3.537], [6.367, 10.088, 0.022], [8.9, 10.16, 8.426], [9.723, 9.714, 1.86], [8.543, 1.686, 0.463], [1.137, 6.889, 1.267], [4.557, 10.156, 9.796], [0.243, 8.881, 9.156]], "Si": [[3.906, 0.015, 5.58], [6.518, 6.348, 6.62], [8.444, 6.159, 5.094], [9.124, 8.793, 2.872], [0.177, 6.982, 5.263], [7.772, 10.245, 4.105], [6.238, 0.461, 5.725], [0.193, 4.172, 3.901], [3.226, 6.079, 5.798], [1.113, 4.231, 6.874], [4.977, 1.415, 8.23], [8.07, 3.022, 5.47], [7.083, 4.152, 7.227], [4.953, 8.119, 7.294], [4.41, 3.738, 6.697]]}}, "run_times": ["melt and quenches on learned NEPs in LAMMPS, and an anneal on PET-MAD-S 1.6, 6 runs (112 to 115 atoms): 4,520 to 7,165 s each on 4 vCPUs (AMD EPYC).", "r²SCAN+rVV10 relaxation in VASP, 5 runs (114 to 115 atoms): 371 to 737 s each on 16 vCPUs (AMD EPYC, Intel Xeon).", "a step, with no result, 3 runs: 80 to 4,694 s each on 16 vCPUs (AMD EPYC, Intel Xeon).", "r²SCAN+rVV10 elastic constants in VASP, 5 runs (114 to 115 atoms): 638 to 1,187 s each on 16 vCPUs (AMD EPYC, Intel Xeon).", "HSE06 levels in VASP, 3 runs (114 atoms): 92 to 148 s each on 16 vCPUs (AMD EPYC).", "r²SCAN optical spectrum in VASP, 3 runs (114 atoms): 269 to 451 s each on 16 vCPUs (AMD EPYC, Intel Xeon)."]}